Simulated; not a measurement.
{"formula": "Sn2GeS4", "space_group": "P2_1/m", "property": "band gap", "method": {"name": "HSE06, without phonons or spin–orbit coupling, but for the values that name the coupling", "program": "dft", "known_error": "In our tests on 150 semiconductors to which it gave 1 to 4 eV, HSE06 missed the measured gap by 0.3 eV on average, and was up to about 1 eV too narrow in ionic ones."}, "notes": ["HSE06's band edges were sought on its k-mesh, at points where the ground state's bands lie at or near their edges, and where its own levels pointed to a narrower gap. So a place that symmetry doesn't fix is usually taken from those bands, and is only rough.", "The change that spin–orbit coupling makes to the gap is from HSE06 made self-consistent with it.", "Coordinates of k are in the reciprocal axes of the conventional cell."], "structure": {"cell": {"a": 6.607, "b": 6.518, "c": 8.371, "beta": 107.05}, "sites": [["Sn", "2e", 0.2164, 0.25, 0.4312], ["Sn", "2e", 0.2767, 0.25, 0.9392], ["Ge", "2e", 0.6954, 0.25, 0.2841], ["S", "2e", 0.874, 0.25, 0.5521], ["S", "2e", 0.9338, 0.25, 0.1452], ["S", "4f", 0.4696, 0.5059, 0.2057]], "relaxed_in": "r²SCAN+rVV10", "starting_structure": "a calculated one from the Alexandria database"}, "values": {"band_gap_eV": 1.68, "gap_type": "indirect", "valence_top_at": "near k = (0.5, 0.17, 0)", "conduction_bottom_at": "zone-boundary point k = (0.5, 0, −0.5)", "least_direct_gap_eV": 2.16, "least_direct_gap_at": "zone-boundary point k = (0.5, 0, 0)", "band_gap_with_spin_orbit_eV": 1.67, "least_direct_gap_with_spin_orbit_eV": 2.13}, "ground_state": {"method": "r²SCAN+rVV10", "program": "dft", "energy_above_hull_meV_per_atom": 56, "band_gap_eV": 1.28, "band_gap_with_spin_orbit_eV": 1.27, "magnetic_order": "none"}, "notes_on_the_results": {"notes": ["The remaining notes are on the crystal's structure and ground state.", "Another structure of this formula, one built by analogy with a form of Sn₂SiS₄, in space group P2_1/c, lies 34 meV per atom below the crystal."]}, "run_times": {"this_property": ["HSE06 single point with band energies, 2 runs (14 atoms): 13 s (12 k-points, bands at 3 k-points) and 36 s (48 k-points, bands at 7 k-points) on 16 vCPUs (AMD EPYC).", "HSE06+SOC single point with band energies (14 atoms, 12 k-points, bands at 3 k-points): 69 s on 16 vCPUs (AMD EPYC).", "Together these used 31 vCPU-minutes."]}}